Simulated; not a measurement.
{"formula": "NaPbFeO4", "space_group": "Pmc2_1", "property": "effective masses", "method": {"name": "r²SCAN+U without spin–orbit coupling or phonons, as the bare bands' conductivity masses, averaged over each edge's carriers at 300 K", "program": "The DFT code and BoltzTraP2 26.3.1"}, "notes": ["A carrier's mass is the harmonic mean over directions.", "The distance to the next band is the least at one k-point, among the states within 0.1 eV of the edge.", "The moments are held in their order, which a real crystal may have lost at 300 K. Another order, even of nearly the same energy, can halve or double a heavy mass.", "Values are capped at 50 mₑ. A heavier mass is only rough, and the interpolation's noise can make it far too light.", "These masses can depend strongly on the U, and with the same U two codes differed by a quarter in one of our tests. Real carriers in such a crystal may hop as small polarons, which are left out.", "The remaining notes are on the crystal's structure and ground state.", "In our tests on oxides, the gap in r²SCAN with a U missed measured ones by 0.5 eV on average, and was about as often too wide as too narrow.", "r²SCAN+U can choose the wrong magnetic order, or give one to a crystal that really has none."], "caution": "Some of these results are doubtful; see the notes after them.", "values": {"electron_mass_mₑ": 0.34, "electron_masses_by_direction_mₑ": {"along c": 0.34, "along a": 0.34, "along b": 0.35}, "electron_density_of_states_mass_mₑ": 0.33, "effective_density_of_conduction_states_at_300_K_per_cm3": 4.8e+18, "distance_to_the_next_conduction_band_of_its_spin_eV": 0.81, "hole_mass_mₑ": 4.8, "hole_masses_by_direction_mₑ": {"along a": 1.6, "along c": "over 50", "along b": "over 50"}, "hole_density_of_states_mass_mₑ": 10, "effective_density_of_valence_states_at_300_K_per_cm3": 8.2e+20, "distance_to_the_next_valence_band_of_its_spin_eV": 0.0}, "structure": {"cell": {"a": 3.179, "b": 11.171, "c": 9.483}, "sites": [["Na", "2a", 0, 0.0957, 0], ["Na", "2b", 0.5, 0.3946, 0.4869], ["Pb", "2a", 0, 0.1417, 0.6772], ["Pb", "2a", 0, 0.3499, 0.161], ["Fe", "2b", 0.5, 0.1387, 0.3258], ["Fe", "2b", 0.5, 0.3678, 0.81], ["O", "2a", 0, 0.0338, 0.2742], ["O", "2a", 0, 0.2559, 0.365], ["O", "2a", 0, 0.3347, 0.6704], ["O", "2a", 0, 0.4065, 0.9431], ["O", "2b", 0.5, 0.0872, 0.5313], ["O", "2b", 0.5, 0.1879, 0.8289], ["O", "2b", 0.5, 0.2176, 0.1296], ["O", "2b", 0.5, 0.4665, 0.2316]], "relaxed_in": "r²SCAN+U (U = 2.5 eV on Fe)", "starting_structure": "a guess, made by putting other elements into another crystal's structure, and relaxing or resizing it with learned potentials"}, "ground_state": {"method": "r²SCAN+U", "program": "dft", "energy_above_hull_meV_per_atom": 27, "magnetic_order": "antiferromagnetic"}, "notes_on_the_results": {"notes": ["Holes: 1.65 mₑ along a, 58 along c and 220 along b, with a harmonic mean of 4.79. Their density-of-states mass, with all bands and valleys, is 10.2 mₑ. At the edge's own wavevector, the next band of its spin lies 0.01 eV lower. Among the states within 0.1 eV of the edge, that vertical distance falls to zero.", "The gap of these bands, 1.17 eV, is well under HSE06's, 2.04, but HSE06 can overstate the gaps of such compounds, so either may be the nearer.", "The magnetic cell is twice as large as the crystal's primitive cell. That folds the bands, so the next band can be the same one, brought from another wavevector."], "on_the_method": {"known_error": "We have no test on magnets or on bands as narrow as its holes', whose masses depend strongly on the functional and the U, and whose real carriers often hop as small polarons."}}, "run_times": {"this_property": ["r²SCAN+U single point with band energies, 9 runs (56 atoms, 60 k-points, spin-polarised): from 39 s (bands at 1 k-point) to 9.3 min (bands at 160 k-points) on 16 vCPUs (Intel Xeon), summing to 55 min.", "BoltzTraP2, band interpolation and Boltzmann transport (56 atoms, 18 bands, 342 irreducible k-points): 12 s on 4 vCPUs (AMD EPYC).", "Together these used 15 vCPU-hours."]}}